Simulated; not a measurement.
{"step": "CF2C(O)CHC(CF3)O* → CF3C(O)CHC(CF)O* + F*", "face": "θ-CuAl₂(101)", "about": "Part of a network of reactions for the thermal atomic layer deposition of CuAl2 on itself. The slab was cut from the crystal at rev-vdW-DF2's lattice (a = 6.044, c = 4.870 Å), and is 6.3 Å thick, with its lowest 42% of atoms held and Al and Cu outermost. In rev-vdW-DF2 its surface energy is 20% above that of the lowest face that was tried, (001), at chemical potentials midway between those of the film's equilibria with its two neighbouring solids. In rev-vdW-DF2's tests of this slab with Cl, CO and an adatom, a finer k-mesh than the energies' moved an energy of adsorption by up to 0.03 eV (2.5%), a wider cell (where the site was the same) by 0.01 eV (1.1%), and more held layers by 0.11 eV (10.4%), where the percentages are of those energies' mean size. By rev-vdW-DF2's static energies this ending would take up more Al even at the film's Al-poor limit, so a lone fragment here binds to a face that would probably be partly covered. The film is taken to be this form of the crystal, though it may grow in another, or be amorphous.", "method": "Plane-wave PAW DFT in our DFT code. rev-vdW-DF2 made the structures and vibrations, from starts that learned potentials proposed, and r²SCAN+rVV10, optB88-vdW and RPBE are single points on those structures. optB88-vdW is close kin to rev-vdW-DF2, so their agreement shows little, and RPBE has no dispersion, so it binds large fragments too weakly. A star marks what is adsorbed. Each fragment is alone in its cell on a clean face, where a film that grows is crowded and rough. Energies are electronic, with no zero-point energy unless they say so. The slab is Al64Cu32, with its lowest 40 atoms held, in a cell of 1.88 nm² by 25 Å, with a dipole correction. Its k-mesh is 2×2 shifted for structures and 2×2 shifted for energies, which are extrapolated from a Gaussian smearing of 0.2 eV. Each energy had a search for lower electronic states. rev-vdW-DF2's also tested for a magnet, and the other methods have spin only where it found one. Wavenumbers are with the slab held still, so by the reduced mass the stretch of a bond to one of its atoms is too low, by up to about half where that atom is much the lighter. Reactants and products are each at their lowest found, and apart, from runs that aren't among those timed here. Atoms count as bonded within 1.22 times the sum of their covalent radii plus 0.1 Å, and hollows of different stacking aren't told apart.", "search": "The learned potential PET-MAD began 18 scans and 40 guesses with the bonds half made, and refined the lowest, which it also tried at 24 other places. Another learned potential climbed from 32 copies of the lowest tops. DFT tried 4 of the lowest paths, and a lower one may exist. Moves between sites and conformers are taken to be faster than the step. One calculator jumped between all these structures, which is the likely cause of any warning on its trajectory's energy.", "known_errors": ["Against 15 barriers of small molecules on Ru, Rh, Ir and NiAl, derived from measurements (three are those of functionals that match molecular beams, one of them RPBE), the mean absolute error was 0.41 eV (46% of the mean size) in rev-vdW-DF2, 0.50 (55%) in r²SCAN+rVV10, 0.35 (39%) in optB88-vdW and 0.16 (18%) in RPBE. On average rev-vdW-DF2 put the 7 from the gas 0.56 eV (77%) too low, the 5 splittings on the surface 0.29 eV (31%) too low and the 3 recombinations 0.28 eV (22%) too high. In rev-vdW-DF2, 29 differences between them of over 0.2 eV (0.87 on average) were 58% off, and 86% had the right sign. So rev-vdW-DF2 missed our pass mark (0.2 eV and 25%, with differences under 50% off and 85% right in sign). RPBE met it. Trends between faces are barely tested. No measured case had a halogen, a precursor or a large ligand, or was on Mo or a silicide.", "A random 162 steps were searched again on PET-MAD alone, about three times as hard and from another seed. In rev-vdW-DF2 its top was over 0.1 eV lower (about 14% of a typical barrier) in 24, and that much higher in 11. Only 10 of the lower ones were converged saddles that lead to the products, and those were at most 0.5 eV lower.", "As a test of the program alone, VASP made r²SCAN+rVV10 single points on the same structures for 1099 steps of smaller fragments without spin. Its barriers differed from our DFT code's by a mean 0.004 eV (0.6% of their mean size), and by at most 0.03."], "outcome": "The top is a saddle that was converged on DFT's forces, with a negative curvature along its mode. DFT relaxations from its two sides gave the structures before and after it. Those could stop at 0.05 eV/Å, so either may be a shelf and no true minimum.", "top_above_the_reactants_eV": {"rev-vdW-DF2": 0.25, "r²SCAN+rVV10": 0.23, "optB88-vdW": 0.21, "RPBE": 0.58, "range": "0.37 eV, 117% of their mean size (0.04 eV without RPBE)"}, "reaction_energy_eV": {"rev-vdW-DF2": -2.23, "r²SCAN+rVV10": -2.35, "optB88-vdW": -2.3, "RPBE": -2.09, "range": "0.26 eV, 12% of their mean size (0.12 eV without RPBE)", "signs": "agree"}, "rates": {"about": "By transition-state theory, at kT/h over the highest in free energy of the top and the two sides, with no tunnelling, diffusion or count of equivalent paths. Where two fragments meet, a constant is per site, and is to be multiplied by both coverages. The adsorbate's atoms vibrate harmonically on a rigid slab, with imaginary modes and those under 50 cm⁻¹ raised to that, which understates the entropy of what is loosely bound.", "°C": [200, 300, 400], "forward": {"rev-vdW-DF2_zero_point_change_to_the_top_eV": -0.08, "rev-vdW-DF2_prefactor_over_the_top_at_300_°C_per_s": "2.7e+11", "log10_rate_constant_per_s": {"rev-vdW-DF2": [9.6, 10.0, 10.2], "r²SCAN+rVV10": [9.8, 10.1, 10.3], "optB88-vdW": [10.0, 10.3, 10.5], "RPBE": [6.1, 7.0, 7.7], "range": [3.9, 3.3, 2.8], "range_without_RPBE": [0.4, 0.3, 0.3]}}, "backward": {"rev-vdW-DF2_zero_point_change_to_the_top_eV": -0.02, "rev-vdW-DF2_prefactor_over_the_top_at_300_°C_per_s": "3.1e+11", "log10_rate_constant_per_s": {"rev-vdW-DF2": [-14.7, -10.1, -6.9], "r²SCAN+rVV10": [-15.8, -11.1, -7.7], "optB88-vdW": [-15.1, -10.4, -7.2], "RPBE": [-16.8, -11.9, -8.4], "range": [2.1, 1.8, 1.5], "range_without_RPBE": [1.1, 1.0, 0.8]}}}, "in_rev-vdW-DF2": {"apart": {"CF2C(O)CHC(CF3)O*": "O to 2 Al; O to 1 Al", "F*": "F to 1 Al", "CF3C(O)CHC(CF)O*": "O to 2 Al; C to 1 Al and 1 Cu; O to 1 Al"}, "along_the_path": {"before": {"eV_against_the_top_on_the_structures_mesh": -0.19, "parting_C11–F12_Å": 1.4, "bonded": "O to 2 Al; C to 1 Cu; O to 1 Al; C to 1 Al"}, "top": {"eV_against_the_top_on_the_structures_mesh": 0.0, "parting_C11–F12_Å": 1.57, "bonded": "O to 2 Al; C to 1 Al and 1 Cu; O to 1 Al; C to 1 Al; F to 1 Al"}, "after": {"eV_against_the_top_on_the_structures_mesh": -2.16, "parting_C11–F12_Å": 2.65, "bonded": "O to 2 Al; C to 1 Cu; O to 1 Al; C to 1 Al and 1 Cu; F to 2 Al"}}, "at_the_top": {"bonds_to_the_slab_Å": {"O1–Al(s)": [1.86, 1.88], "C2–Cu(s)": [2.06], "C2–Al(s)": [2.53], "O6–Al(s)": [1.78], "C11–Al(s)": [2.08], "F12–Al(s)": [2.08]}, "own_bonds_Å": {"O1–C2": 1.5, "C2–C3": 1.46, "C3–C5": 1.36, "C5–O6": 1.35, "C5–C7": 1.5, "C7–F8": 1.37, "C7–F9": 1.36, "C7–F10": 1.35, "C2–C11": 1.53, "C11–F12": 1.57, "C11–F13": 1.36}, "bader_charge_e": -3.0, "bader_charges_e": {"O1": -1.38, "C2": 0.15, "C3": 0.0, "C5": 0.57, "O6": -1.33, "C7": 1.72, "F8": -0.63, "F9": -0.62, "F10": -0.63, "C11": 0.37, "F12": -0.67, "F13": -0.63}, "work_function_eV": {"clean": 4.58, "with_it": 4.92}, "d_band_centre_of_the_bonded_atoms_when_clean_eV": -3.3, "largest_move_of_a_slab_atom_Å": 0.74, "wavenumbers_cm-1": "30 38 56 74 113 125 156 176 183 207 240 251 294 341 360 372 458 485 517 531 557 597 615 648 680 721 748 790 864 965 1028 1065 1076 1110 1145 1259 1310 1583 3125", "structure_Å": "O1 0.00 0.00 0.94; C2 -1.32 0.54 1.39; C3 -1.92 -0.29 2.44; H4 -2.41 0.19 3.29; C5 -1.92 -1.64 2.34; O6 -1.40 -2.31 1.29; C7 -2.57 -2.55 3.34; F8 -3.59 -3.26 2.76; F9 -1.71 -3.47 3.84; F10 -3.10 -1.88 4.38; C11 -1.26 2.05 1.58; F12 0.28 2.37 1.45; F13 -1.58 2.43 2.85; Al(s) 0.84 1.22 -0.19; Al(s) -0.68 -1.42 -0.08; Cu(s) -2.23 0.60 -0.45; Al(s) -1.89 3.24 0.00"}}, "notes": ["Whatever has over nine atoms other than H is in a wider cell than the rest. Each energy is taken against its own cell's clean slab."], "doubts": ["Some of these results are doubtful; see the notes after them."], "notes_on_the_results": {"doubts": ["On a rigid slab the saddle has no imaginary mode, so its lowest one is left out of the rates."]}, "run_times": ["a search for a fragment's poses with the learned potential PET-MAD (109 atoms): 1,087 s on 16 vCPUs (AMD EPYC).", "a search for a step's saddles with the learned potential PET-MAD (109 atoms): 1,494 s on 16 vCPUs (AMD EPYC).", "rev-vdW-DF2 search for a saddle and its ends in our DFT code, with the learned potential PET-MAD choosing the steps, 2 runs (109 atoms): 1,130 to 2,325 s each on 16 vCPUs (Intel Xeon).", "rev-vdW-DF2 relaxation of a slab in our DFT code (96 atoms): 142 s on 16 vCPUs (Intel Xeon).", "rev-vdW-DF2 single point on a slab in our DFT code, with a search for lower electronic states, 3 runs (96 to 109 atoms): 40 to 200 s each on 16 vCPUs (AMD EPYC, Intel Xeon).", "r²SCAN+rVV10 single point on a slab in our DFT code, with a search for lower electronic states, 2 runs (96 to 109 atoms): 136 to 323 s each on 16 vCPUs (Intel Xeon).", "optB88-vdW single point on a slab in our DFT code, with a search for lower electronic states, 2 runs (96 to 109 atoms): 31 to 67 s each on 16 vCPUs (AMD EPYC).", "RPBE single point on a slab in our DFT code, with a search for lower electronic states, 2 runs (96 to 109 atoms): 27 to 102 s each on 16 vCPUs (AMD EPYC, Intel Xeon).", "searches for saddles and their ends with a learned potential, and not DFT (109 atoms): 26 s on one shared H100.", "rev-vdW-DF2 force constants of an adsorbate by finite differences in our DFT code, 3 runs (109 atoms): 719 to 795 s each on 16 vCPUs (AMD EPYC, Intel Xeon)."]}